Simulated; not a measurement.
{"formula": "LiMnPO4", "space_group": "Pnma", "property": "relaxed structure and ground state", "method": {"name": "r²SCAN", "program": "dft", "in_general": "The crystal is relaxed with density functional theory in a plane-wave PAW code, using r²SCAN, a meta-GGA functional, with spin. DFT starts from a learned potential's guess (PET-MAD or PET-OMat) where that lies near the starting structure, and from the starting structure too where the guess goes far. A few collinear magnetic orders are tried wherever a moment survives, and the relaxation keeps the starting symmetry unless such an order lowers it. All this is at 0 K, for perfectly ordered crystals, without zero-point energy, spin–orbit coupling, a Hubbard U or long-range dispersion forces."}, "values": {"volume_Å3_per_atom": 10.7, "density_g_per_cm3": 3.48, "formation_energy_eV_per_atom": -2.432, "cohesive_energy_eV_per_atom": 5.23, "band_gap_eV": 3.55, "least_direct_gap_eV": 3.71, "magnetic_order": "antiferromagnetic", "net_spin_moment_μB_per_formula_unit": 0.0, "largest_atomic_spin_moment_μB": 4.2}, "structure": {"cell": {"a": 10.411, "b": 6.096, "c": 4.722}, "sites": [["Li", "4a", 0, 0, 0], ["Mn", "4c", 0.2191, 0.25, 0.4707], ["P", "4c", 0.4087, 0.25, 0.9104], ["O", "4c", 0.046, 0.25, 0.7128], ["O", "4c", 0.4052, 0.25, 0.2332], ["O", "8d", 0.161, 0.5486, 0.2779]], "relaxed_in": "r²SCAN", "starting_structure": "a measured one from the Crystallography Open Database", "before_relaxation": {"space_group": "Pnma", "cell": {"a": 10.46, "b": 6.1, "c": 4.744}, "sites": [["Li", "4a", 0, 0, 0], ["Mn", "4c", 0.2183, 0.25, 0.4719], ["P", "4c", 0.4077, 0.25, 0.9081], ["O", "4c", 0.0439, 0.25, 0.7073], ["O", "4c", 0.4032, 0.25, 0.2336], ["O", "8d", 0.1609, 0.5492, 0.2781]]}}, "measured": ["Measured at an unlisted temperature: a = 10.460 Å, b = 6.100 Å and c = 4.744 Å (Geller and Durand, Acta Crystallographica, 1960; COD 9011037). The relaxed volume is 1.0% smaller. In the measured cell, the relaxed fractional coordinates put every atom within 0.04 Å of its measured place."], "notes_on_the_results": {"notes": ["Relaxed LiMnPO₄: space group Pnma, 28 atoms in the primitive cell, 10.70 Å³ per atom, 3.48 g/cm³", "Neighbours: Li has 6 O (2 at 2.10, 2 at 2.15 and 2 at 2.21 Å) [LiO₆ octahedron, angles 72 to 108°]. Mn has 6 O at 2.12 to 2.27 Å [MnO₆ octahedron, angles 65 to 118°]. P has 4 O (1 at 1.52, 1 at 1.54 and 2 at 1.56 Å). O1 has 1 P at 1.54 Å, 2 Li at 2.10 Å and 1 Mn at 2.13 Å. O2 has 1 P at 1.52 Å, 2 Li at 2.21 Å and 1 Mn at 2.24 Å. O3 has 1 P at 1.56 Å, 2 Mn at 2.12 and 2.27 Å and 1 Li at 2.15 Å. The shortest Li–Li distance is 3.05 Å, Li–Mn 3.30 Å and Mn–Mn 3.91 Å.", "Formation energy: −2.432 eV per atom, from bcc Li (space group Im-3m), antiferromagnetic δ-Mn (space group Im-3m, lower in r²SCAN than its usual form), black P (space group Cmce; measured enthalpies usually start from red P or else from white P, which lies higher) and O₂ molecules.", "Magnetism: antiferromagnetic, with no net moment. Spins are opposed in all of the Mn–Mn pairs at 3.91 Å and in none at 4.72 Å. The spins form alternating (010) layers, 3.0 Å apart. The moments within atomic spheres, whose radii are about 0.4 of each atom's shortest bond and so grow with it, are Mn ±4.20 μB.", "This is the lowest state found from 13 collinear starts. On the structure relaxed from parallel spins, rougher runs with fewer k-points give the states these energies in meV per Mn, by the share of Mn–Mn pairs that are opposed: this order (all at 3.91 Å, none at 4.72 Å and all at 5.49 Å), −21; all at 3.91 Å, none at 4.72 Å and none at 5.49 Å, −18.2; half at 3.91 Å, all at 4.72 Å and all at 5.49 Å, −12.5; half at 3.91 Å, all at 4.72 Å and half at 5.49 Å, −12.4; parallel, 0. With the full k-points, and relaxed only where that promised a gain, this state lies 21 meV per Mn below parallel spins. Relaxing this order promised next to no gain, so its structure is the one to which the parallel start relaxed. The list leaves out further states, from −12.4 up.", "Band gap (r²SCAN): 3.55 eV, indirect, from the zone-boundary point k = (0, 0.5, 0) to Γ. The least direct gap is 3.71 eV, at Γ. Here k is in the reciprocal axes of the conventional cell."]}, "run_times": {"this_calculation": ["The learned potential PET-OMat, first guess at the structure, which DFT may not use (28 atoms): 9 s on 4 vCPUs (AMD EPYC).", "r²SCAN single point, 10 runs (28 atoms, spin-polarised): from 13 s to 19 s (both of those: 24 k-points, light settings) on 4 vCPUs (AMD EPYC), summing to 2.6 min.", "r²SCAN single point, 10 runs (spin-polarised): from 6 s to 26 s (both of those: 56 atoms, 12 k-points, light settings) on 16 vCPUs, summing to 2.2 min.", "r²SCAN relaxation (28 atoms, 36 k-points, spin-polarised, 6 steps): 23 s on 16 vCPUs (Intel Xeon).", "r²SCAN single point with band energies, 3 runs (28 atoms, 126 k-points, spin-polarised): from 18 s (bands at 15 k-points) to 28 s (bands at 73 k-points) on 16 vCPUs (AMD EPYC), summing to 65 s.", "Together these used 70 vCPU-minutes."]}}